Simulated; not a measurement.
{"formula": "TiRhAs", "space_group": "F-43m", "property": "dielectric response", "method": {"name": "r²SCAN perturbation theory, at 0 K", "program": "dft"}, "notes": ["In our tests on crystals that have gaps under 1.5 eV and no Pb or Bi, the electronic permittivity was up to 40% off.", "The indices and the reflectance, at normal incidence, hold well below the gap and above the vibrations, and the polarisability is by Clausius and Mossotti's relation.", "The listed frequencies are harmonic, at Γ and transverse, with each degenerate set given once. Stability away from Γ wasn't calculated.", "The static permittivity is for a cell that keeps its shape, so it leaves out any part from a piezoelectric strain."], "caution": "Some of these results are doubtful; see the notes after them.", "structure": {"cell": {"a": 5.856}, "sites": [["Ti", "4a", 0, 0, 0], ["Rh", "4c", 0.25, 0.25, 0.25], ["As", "4b", 0.5, 0.5, 0.5]], "relaxed_in": "r²SCAN", "starting_structure": "a calculated one from the Open Quantum Materials Database"}, "values": {"static_permittivity": 24.7, "electronic_permittivity": 17.0, "ionic_permittivity": 7.73, "refractive_index": 4.12, "principal_refractive_indices": [4.119, 4.119, 4.119], "birefringence": 0.0, "reflectance_below_the_gap": 0.371, "electronic_polarisability_Å3_per_formula_unit": 10.1, "static_permittivity_tensor": [[24.7, 0, 0], [0, 24.7, 0], [0, 0, 24.7]], "electronic_permittivity_tensor": [[17.0, 0, 0], [0, 17.0, 0], [0, 0, 17.0]], "born_charges_e": [{"site": "Ti", "mean": 3.36}, {"site": "Rh", "mean": -4.88}, {"site": "As", "mean": 1.51}], "infrared_active_frequencies_cm-1": [218, 254], "permittivity_that_each_adds": [0.66, 7.07], "other_optical_frequencies_cm-1": [], "highest_polar_longitudinal_frequency_cm-1": 304}, "ground_state": {"method": "r²SCAN", "program": "dft", "energy_above_hull_meV_per_atom": 0, "magnetic_order": "none"}, "notes_on_the_results": {"notes": ["The k-mesh may be coarse for the vibrations. It wasn't refined further, since a small error in their forces would change the static permittivity by under 4%.", "Of the 7.73 that the ions add to the mean permittivity, 7.07 comes from the vibration at 254 cm⁻¹ (kinetic energy 65% Ti and 34% Rh) and 0.66 from that at 218 cm⁻¹ (67% As, 20% Rh and 13% Ti). The polar vibrations' mean frequency, weighted by what each adds and taken over inverse squares, is 250 cm⁻¹.", "The lowest optical vibration's kinetic energy is 67% As, 20% Rh and 13% Ti, and the highest one's 65% Ti and 34% Rh.", "The remaining notes are on the crystal's structure and ground state.", "At its size, the gap in r²SCAN is typically 20 to 40% too narrow, by our tests, and can be under half the real one."], "on_the_method": {"known_error": "In our tests against measurements, in r²SCAN, electronic permittivities over 5, in transition metals' compounds, were typically 16% too high (12 crystals), and static ones from 20 to 40 were 16% off (20, mostly measured at room temperature)."}}, "run_times": {"this_property": ["r²SCAN DFPT Γ-point phonons, permittivity and Born charges with their ground state (3 atoms, 7×7×7 k-mesh, further k-points of its own for the field's response): 20 s on 4 vCPUs (Intel Xeon)."]}}